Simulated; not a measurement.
{"formula": "NbOI2", "space_group": "C2", "property": "electric field gradients and quadrupole couplings", "method": {"name": "r²SCAN+rVV10", "program": "dft", "known_error": "In our tests on 74 crystals, 83 quadrupole couplings of various elements lay typically 10% from the measured ones, and within 25% four times in five, though small ones can be far off."}, "notes": ["The gradients are for atoms at rest. Vzz is the tensor's principal value of largest size. A coupling is the size of eQVzz/h, for the isotope's tabulated quadrupole moment Q (Stone, IAEA, INDC(NDS)-0833, 2021). A site's number counts its element's sites in the structure's order.", "Spin–orbit coupling is left out, which can move the gradients at and beside I. In our tests it moved some heavy elements' by next to nothing, and Bi's in Bi₂Se₃ by over half."], "caution": "The crystal's structure or ground state is in some doubt; see the notes after the results.", "values": {"sites": {"Nb": {"Vzz_1e21_V_per_m2": -18.8, "asymmetry": 0.16, "isotope": "93Nb", "quadrupole_coupling_size_MHz": 145, "highest_NQR_line_MHz": 24.1}, "O": {"Vzz_1e21_V_per_m2": -2.52, "asymmetry": 0.03, "isotope": "17O", "quadrupole_coupling_size_MHz": 1.56, "highest_NQR_line_MHz": 0.467}, "I1": {"Vzz_1e21_V_per_m2": -30.7, "asymmetry": 0.62, "Vzz_axis": "along b", "isotope": "127I", "quadrupole_coupling_size_MHz": 511, "highest_NQR_line_MHz": 144}, "I2": {"Vzz_1e21_V_per_m2": -30.9, "asymmetry": 0.09, "Vzz_axis": "along b", "isotope": "127I", "quadrupole_coupling_size_MHz": 514, "highest_NQR_line_MHz": 154}}}, "structure": {"cell": {"a": 15.341, "b": 3.898, "c": 7.527, "beta": 105.36}, "sites": [["Nb", "4c", 0.0005, 0, 0.2924], ["O", "4c", 0.0008, 0.4703, 0.2877], ["I", "4c", 0.1275, 0.9622, 0.0677], ["I", "4c", 0.1546, 0.9665, 0.5856]], "relaxed_in": "r²SCAN+rVV10", "starting_structure": "a calculated one from the Materials Project"}, "ground_state": {"method": "r²SCAN+rVV10", "program": "dft", "energy_above_hull_meV_per_atom": 0, "magnetic_order": "none"}, "notes_on_the_results": {"notes": ["By Löwdin's projections, I1's p orbital along the axis of Vzz holds 1.87 electrons, and the two across it 1.68 each on average; I2's p orbital along the axis of Vzz holds 1.84 electrons, and the two across it 1.62 each on average. These counts move charge from anions to cations, so they compare only between sites with like neighbours, and to about 0.03 electron. In our tests such counts followed large changes of a gradient, but not always those of about 10%.", "The remaining notes are on the crystal's structure and ground state.", "At its size, the gap in r²SCAN+rVV10 is typically 20 to 40% too narrow, by our tests, and can be under half the real one."]}, "run_times": {"this_property": ["r²SCAN+rVV10 single point with electric field gradients (8 atoms, 200 k-points): 32 s on 4 vCPUs (AMD EPYC).", "r²SCAN+rVV10 single point (8 atoms, 200 k-points): 43 s on 4 vCPUs (AMD EPYC).", "Together these used 5.0 vCPU-minutes."]}}